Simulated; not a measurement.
{"formula": "Hf3O3N2", "space_group": "Cm", "property": "point defect", "of": {"defect": "interstitial N"}, "method": {"name": "r²SCAN supercell at one k-point, searched from several starting structures in PBEsol, corrected for its size, and set against HSE06's band edges", "program": "VASP 6.6.1, with our DFT code for the band edges and the permittivity, and pydefect 0.10.1 for the correction", "known_error": "This sort of defect wasn't checked systematically, but donors' levels deeper than 0.1 eV were 0.4 eV from measured ones on average, and anion vacancies' 0.6 eV; formation energies were 0.5 eV off for Schottky and Frenkel pairs, nearly all in halides, and a like calculation of neutral oxygen vacancies was 0.8 eV off."}, "notes": ["Charges from +3 to −3 were calculated, in a supercell of 80 atoms whose images lie 10.5 Å apart. There, at one mean-value k-point, away from Γ, VASP relaxed 33 defect structures with PBEsol, and then, with r²SCAN, the best at each charge that the defect held. A relaxation stops, often at its first step in the second functional, once it is predicted to gain under 4 meV more in the first or 8 meV in the second, and that gain is counted. One that runs out of steps may have up to 50 meV left. The size correction (after Kumagai and Oba) uses a static permittivity of 12 to 22 by axis.", "Each charge's spin was chosen in PBEsol, at a k-point that splits degenerate levels, so a higher one may be the true one. Only its likeliest places were calculated, so a lower one may have been missed. Only the nearest neighbours are listed, so longer bonds may be left out. HSE06 often makes so wide a gap too narrow, by a few tenths of an eV or, in the widest, by over 2 eV, so levels may lie further from one edge or both than is given, and one just inside the true gap may be missed. The edges' error also passes into the formation energies of charged states, and of those with a shallow or localised carrier.", "The remaining notes are on the crystal's structure and ground state.", "The gap in r²SCAN is typically 20 to 30% too narrow, by our tests."], "caution": "Some of these results are doubtful; see the notes after them.", "structure": {"cell": {"a": 10.465, "b": 4.037, "c": 10.541, "beta": 90.37}, "sites": [["Hf", "2a", 0, 0, 0], ["Hf", "2a", 0.0023, 0, 0.378], ["Hf", "2a", 0.0527, 0, 0.6809], ["Hf", "2a", 0.6686, 0, 0.1891], ["Hf", "2a", 0.7135, 0, 0.5004], ["Hf", "2a", 0.7164, 0, 0.8716], ["O", "2a", 0.1076, 0, 0.1846], ["O", "2a", 0.1689, 0, 0.866], ["O", "2a", 0.8147, 0, 0.3211], ["O", "2a", 0.8191, 0, 0.0563], ["O", "2a", 0.9043, 0, 0.5531], ["O", "2a", 0.9083, 0, 0.8248], ["N", "2a", 0.1591, 0, 0.5114], ["N", "2a", 0.5565, 0, 0.3553], ["N", "2a", 0.5621, 0, 0.0102], ["N", "2a", 0.6225, 0, 0.6931]], "relaxed_in": "r²SCAN", "starting_structure": "a calculated one from the Alexandria database"}, "values": {"host_band_gap_eV": 4.43, "stable_charges": null, "transition_levels": [{"charges": "+3/+1", "above_valence_band_eV": null, "below_conduction_band_eV": null}, {"charges": "+1/0", "above_valence_band_eV": null, "below_conduction_band_eV": null}, {"charges": "0/-1", "above_valence_band_eV": 1.82, "below_conduction_band_eV": 2.6}, {"charges": "-1/-3", "above_valence_band_eV": 2.46, "below_conduction_band_eV": 1.97}], "formation_energy_with_fermi_level_at_valence_band_top_eV": {"+3": -0.25, "+2": 1.19, "+1": null, "0": 3.39, "-1": 5.21, "-3": 10.13}, "formation_energy_with_fermi_level_in_mid_gap_eV": 3.0, "growth_for_these_energies": {"favours_the_defect": "most", "chemical_potentials_from_elements_at_0_K_eV": {"N": -1.03}, "in_equilibrium_with": ["N₂ gas at 1000 K and 1 bar"]}, "opposite_growth": {"chemical_potentials_from_elements_at_0_K_eV": {"N": -1.79}, "in_equilibrium_with": ["solid HfO₂ from the Materials Project", "solid HfN from OQMD"], "adds_to_formation_energy_eV": 0.76}, "unpaired_electrons": {"+3": 0, "+1": 0, "0": 1, "-1": 0, "-3": 0}, "capture_of_a_carrier": {"charge_before": 0, "captures": "electron", "zero_phonon_line_eV": 2.6, "relaxation_energy_eV": 1.08, "mean_phonon_energy_meV": 76, "huang_rhys_factor": 14.2, "classical_barrier_to_nonradiative_capture_eV": 0.54, "emission_peak_if_radiative_eV": 1.53, "emission_width_at_300_K_eV": 0.71}}, "ground_state": {"method": "r²SCAN", "program": "our DFT code", "energy_above_hull_meV_per_atom": 20, "magnetic_order": "none"}, "notes_on_the_results": {"notes": ["Aligned by the mean electrostatic potential, HSE06's valence-band top lies 0.47 eV below r²SCAN's, and its conduction-band bottom 0.34 eV above r²SCAN's, whose gap is 3.62 eV with the supercell's settings. These values leave out spin–orbit coupling, which narrows the ground state's gap by 0.03 eV. Unless it is said below, a deep level stays put while those edges move, so its depth changes by that edge's shift.", "The level (−1/−3) takes more than one electron at once (negative U), and there the charge −2 lies 0.59 eV higher with its hole self-trapped (and its self-interaction taken out).", "At a charge of −3, it has 4 Hf at 2.02 to 2.13 Å, and one O atom has moved 1.9 Å away from it. At a charge of −1, it has 1 N at 1.45 Å. At a charge of 0, with one unpaired electron and 75% of the atoms' spin on two N, it has 1 N at 1.36 Å. At a charge of +3, it has 1 N at 1.14 Å, and one N atom has moved 1.1 Å towards it.", "At a charge of +1 it or the atoms near it can rearrange, but the best such structure that was found misses being stable by 0.29 eV where it comes nearest: it has 1 N at 1.35 Å.", "These energies put the crystal 1 meV per atom above its competing phases of other formulas, which is within the functional's error, so it is taken as level with them, which narrows the chemical potentials' range or fixes them. From its element at 0 K, whatever else that would form, it costs 1.03 eV less.", "At a charge of 0 the defect can capture an electron from the conduction-band bottom, which frees 2.60 eV. The atoms then move, by 2.5 amu^½ Å in mass-weighted distance, and give 1.08 eV to phonons, so the emission peaks at 1.53 eV. Of that relaxation, 0.26 eV is the correction for the cell's size, mostly for the ions' polarisation beyond it. The motion and its forces are only those within the cell. By the forces that set off that motion, the phonons' mean energy is 76 meV, and so the Huang–Rhys factor is 14. That makes the band 0.67 eV wide at half its height in the cold, and 0.71 eV at 300 K. The two states' parabolas cross 0.54 eV up, which is the classical barrier to capture without light. Any error in HSE06's gap passes into these energies. Stiff modes rule the phonons' mean energy, so the Huang–Rhys factor is a lower bound. In our tests in GaN, this method's emission peaks were 0.15 to 0.9 eV too low.", "The search stops at a charge of +3, though the defect has more electrons to lose. So a level may be missing, and the formation energy too high where the Fermi level is low.", "The closed shell at a charge of +1 came out unstable beside a stable open one, from whose structure it wasn't started. So a lower form or spin of it may have been missed, and its energy and levels aren't settled.", "These numbers aren't settled, and are only for information. The charges that came out stable are +3, 0, −1 and −3. With the Fermi level at the valence-band top, the formation energy came out at 2.46 eV at a charge of +1. Counted from the valence-band top, the runs put the level (+3/0) at 1.21 eV.", "With the Fermi level at the valence-band top, the formation energy is 8.26 eV at a charge of −2. By these runs that charge is never stable.", "N₂ and O₂ are taken as no richer than at 1000 K and 1 bar, and all else is at 0 K. With the Fermi level less than 0.08 eV above the valence-band top, or less than 1.05 eV below the conduction-band bottom, its energy is below zero, so it would form until it had pushed the Fermi level back.", "The remaining notes are on the crystal's structure and ground state.", "The crystal lies 20 meV per atom above another structure of this formula, one from our own calculations in space group Cmc2_1."]}, "run_times": {"this_property": ["Our DFT code, r²SCAN single point (16 atoms, 48 k-points): 20 s on 4 vCPUs (AMD EPYC).", "Our DFT code, HSE06 single point with band energies (16 atoms, 24 k-points, bands at 3 k-points): 87 s on 16 vCPUs (AMD EPYC).", "Our DFT code, r²SCAN single point with band energies (16 atoms, 98 k-points, bands at 4 k-points): 25 s on 4 vCPUs (AMD EPYC).", "Our DFT code, r²SCAN DFPT Γ-point phonons, permittivity and Born charges with their ground state (16 atoms, 48 k-points, further k-points of its own for the field's response): 89 s on 16 vCPUs (AMD EPYC).", "pydefect, finite-size charge corrections, 46 runs: 1 to 6 s each on 4 vCPUs, summing to 1.8 min.", "Its runs, timed or not, include those on the perfect crystal, and any on an element, but not those behind its hull of competing phases."]}}